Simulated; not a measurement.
{"formula": "Nb6FeAl", "space_group": "Pm-3", "property": "orbital make-up of the electronic states", "method": {"name": "r²SCAN, with Löwdin's projections of the states", "program": "our DFT code", "known_error": "In our tests on 61 crystals, our DFT code and VASP agreed within 0.05 eV on a centre and 1 point on a share nine times in ten, but another choice of orbitals often changes a share by 10 to 60% of itself, and typically moves a centre by 0.1 eV, or by 0.3 for an early metal's d and 0.7 for a metal's p."}, "notes": ["Our DFT code projects the states on free atoms' orbitals, made orthogonal by Löwdin's method, and our own script averages over energy, so counts and shares are approximate.", "A shell's centre is the mean energy of the middle 80% of its filled states, over all its element's atoms, and its marks are the means around their 10% and 90% points. Its count includes its share of the bonds, so a formally empty shell has one too.", "Energies are from the Fermi level, and states are counted down to −12 eV, or −17 for Nb 4d and Al 3p. A shell may have gaps between its marks, so its centre is a mean and needn't be a level. Weight in a distant band can pull a mark far out, and the centre too.", "Densities of states are of both spins, and are converged to about 5%, except beside narrow peaks and in dips. Those at the Fermi level are averaged over about 0.1 eV, so beside a steep edge they take in its tail.", "The rest of the states lies in shells that aren't named, such as most elements' outer s, or in no orbital, as between the atoms. Most metals' empty p shells aren't projected on, so their neighbours' counts and shares take in part of that weight.", "The remaining notes are on the crystal's structure and ground state.", "r²SCAN puts the magnetic metals Cr, Fe and Co too low in energy beside many of their compounds, so one that has been made can seem unstable, most of all where that element is among its competing phases.", "r²SCAN can give a metal moments that are too large, or that the real one lacks, and can choose the wrong order."], "values": {"filled_shells": {"Nb 4d": {"electrons_per_atom": 4.3, "centre_eV": -1.99, "lower_mark_eV": -3.9, "upper_mark_eV": -0.5}, "Fe 3d": {"electrons_per_atom": 6.6, "centre_eV": -2.45, "lower_mark_eV": -3.7, "upper_mark_eV": -0.7}, "Al 3p": {"electrons_per_atom": 2.2, "centre_eV": -2.63, "lower_mark_eV": -4.4, "upper_mark_eV": -0.9}}, "states_at_the_fermi_level_per_eV_per_atom": 0.76, "mean_states_per_eV_per_atom_in_ranges_from_the_fermi_level": {"−1.5 to 0 eV": 1.1, "−0.3 to 0 eV": 0.73, "0 to 0.3 eV": 1.11, "0 to 1.5 eV": 0.8}, "shares_at_the_fermi_level_percent": {"Nb 4d": 79, "Fe 3d": 6, "Al 3p": 3, "the rest": 11}, "states_at_the_fermi_level_per_eV_per_atom_of_its_element": {"Nb 4d": 0.81, "Fe 3d": 0.38, "Al 3p": 0.19}}, "structure": {"cell": {"a": 5.14}, "sites": [["Nb", "6f", 0.2437, 0, 0.5], ["Fe", "1a", 0, 0, 0], ["Al", "1b", 0.5, 0.5, 0.5]], "relaxed_in": "r²SCAN", "starting_structure": "a calculated one from the Alexandria database"}, "ground_state": {"method": "r²SCAN", "program": "our DFT code", "energy_above_hull_meV_per_atom": 27, "magnetic_order": "antiferromagnetic"}, "notes_on_the_results": {"notes": ["Within 1.5 eV of the Fermi level the density of states, per eV and atom and averaged over about 0.1 eV, is highest (1.43) at +0.25 eV. It stays above half of that from −0.13 to +0.53 eV. Within 1.5 eV of the Fermi level it is lowest (0.56) at +1.00 eV."]}, "run_times": {"this_property": ["Our DFT code, r²SCAN single point with density of states (16 atoms, 6×6×6 k-mesh, 11×11×11 k-mesh for the density of states, spin-polarised): 30 s on 16 vCPUs (AMD EPYC)."]}}